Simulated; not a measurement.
{"material": "amorphous Al₆₃Zr₂₇Hf₁₀ oxide", "nominal_atomic_percent": {"Al": 23.46, "Hf": 3.72, "O": 62.76, "Zr": 10.06}, "how_its_cells_were_made": "The learned potential PET-MAD-S 1.6 cooled 6 melts of about 102 atoms (starting temperature 3600 to 4300 K) at 79 to 94 K/ps, with its pressure corrected to DFT's, to 45% of their starting temperature, and then to 300 K in a few ps. VASP, in r²SCAN+rVV10 without spin, then relaxed each glass's atoms and volume at 0 K. Springs kept the hot anions from pairing. So fast a quench leaves more disorder than a real glass has, and the composition may really crystallise or unmix.", "cell": "Number 2 of 6. One cell's values scatter about the glass's.", "atoms_in_the_cell": {"Al": 24, "Hf": 4, "O": 64, "Zr": 10}, "structure": {"method": "A learned potential's quench, last relaxed in r²SCAN+rVV10 by our DFT code.", "cubic_cell_side_angstrom": 10.463, "positions_angstrom": {"Al": [[3.51, 4.45, 5.48], [7.9, 4.12, 8.21], [8.91, 5.46, 3.71], [7.74, 7.48, 10.12], [4.8, 4.36, 8.29], [5.04, 7.37, 0.66], [0.47, 7.3, 1.89], [9.7, 2.28, 10.38], [0.03, 6.55, 9.36], [2.64, 6.59, 7.43], [1.26, 6.72, 4.78], [3.86, 3.94, 2.34], [4.43, 8.66, 5.96], [4.91, 1.01, 0.92], [7.25, 7.77, 2.54], [2.54, 2.07, 4.62], [5.79, 2.51, 6.16], [9.66, 6.55, 6.6], [4.48, 0.19, 4.06], [7.83, 10.23, 0.31], [2.6, 5.7, 10.33], [6.21, 4.12, 3.92], [7.02, 1.51, 3.06], [9.07, 9.95, 3.08]], "Hf": [[2.67, 2.64, 10.39], [1.64, 9.59, 3.33], [6.37, 6.22, 6.2], [3.89, 7.02, 3.3]], "O": [[6.36, 6.42, 0.07], [7.44, 2.79, 7.06], [1.67, 10.03, 8.59], [1.2, 5.8, 6.65], [7.4, 5.28, 4.69], [1.81, 7.39, 3.07], [1.07, 5.06, 9.35], [7.57, 8.93, 9.18], [6.49, 2.43, 4.52], [5.31, 4.27, 5.55], [5.49, 0.62, 2.59], [5.84, 8.16, 7.12], [3.55, 8.98, 4.17], [3.82, 5.34, 7.14], [10.43, 7.61, 7.89], [2.32, 3.22, 6.16], [8.99, 0.76, 9.79], [9.23, 3.67, 3.62], [5.04, 7.1, 5.01], [1.87, 2.48, 8.56], [4.3, 2.64, 1.25], [0.06, 0.38, 3.67], [2.33, 4.33, 1.38], [4.63, 8.71, 10.09], [3.53, 6.64, 1.13], [3.57, 0.82, 10.13], [2.82, 8.08, 6.59], [10.02, 6.18, 4.87], [0.84, 2.23, 0.7], [1.03, 2.72, 3.82], [0.94, 7.36, 0.2], [2.87, 0.78, 3.43], [5.68, 9.76, 5.08], [4.24, 1.47, 5.49], [10.24, 8.81, 2.36], [7.89, 6.14, 2.38], [9.25, 5.05, 7.42], [8.09, 7.39, 6.31], [9.52, 3.02, 8.79], [4.76, 2.67, 7.71], [3.5, 3.41, 3.93], [2.83, 7.02, 9.1], [8.2, 0.6, 1.91], [4.19, 10.06, 7.41], [5.52, 7.88, 2.3], [9.21, 3.57, 0.99], [8.9, 6.22, 9.98], [6.94, 0.33, 7.27], [10.12, 2.36, 6.51], [7.11, 3.65, 9.74], [2.29, 9.48, 1.42], [5.04, 5.15, 2.85], [2.77, 5.8, 4.59], [7.99, 8.66, 3.83], [6.82, 3.27, 2.31], [3.73, 4.39, 9.7], [8.15, 0.64, 4.38], [9.41, 10.16, 6.66], [6.39, 5.16, 7.91], [0.79, 8.45, 5.07], [6.24, 0.47, 10.35], [7.85, 8.57, 1.08], [1.79, 0.58, 5.96], [10.4, 5.69, 2.38]], "Zr": [[7.51, 9.35, 5.78], [0.7, 3.89, 7.53], [9.74, 2.0, 4.63], [0.88, 9.38, 6.84], [2.55, 8.96, 10.05], [8.68, 1.29, 7.75], [0.42, 3.76, 2.19], [3.12, 1.3, 7.35], [7.41, 4.6, 0.91], [5.76, 9.71, 8.62]]}}, "density": {"method": "The volume that VASP's r²SCAN+rVV10 gave after the learned potential's quench.", "known_error": "It was 4% from the measured density (root mean square) in 45 oxide glasses and dense films.", "g_per_cm3": 4.78}, "thermal_conductivity": {"method": "Calculated by the harmonic theory of Allen and Feldman, in r²SCAN+rVV10 without spin, by our plane-wave PAW DFT code. That relaxed the cell's atoms again at its volume, to 0.003 eV/Å, and found its force constants by perturbation theory, at 500 eV and Γ. They were interpolated to 4×4×4 wavevectors, with the long-ranged forces of the Born charges. A mode's diffusivity sums its couplings to the others by the heat flux, and we gave that sum's delta function a Gaussian's standard deviation of 1.4 meV, which is four spacings of the lower half of the modes. The modes have Bose–Einstein statistics, and the structure is frozen at every temperature. Anharmonicity, the long free paths of sound waves, any electrons' heat and a film's interfaces are left out.", "known_error": "It usually reads low, and it failed its check on films. For about 55 bulk oxide glasses at room temperature, it gave a median 0.8 of the measured value, and 0.65 to 1.1 for eight in ten. About a quarter of those were measured as diffusivities, which we multiplied by our own heat capacities. For 19 oxide and nitride films the median was 0.8 too, but that range was 0.5 to 1.6, and it predicted the changes between one laboratory's films no better than assuming none. In–Zn and In–Ga–Zn oxides read 0.45 to 0.75, and no oxide of Hf or Zr could be checked. Other temperatures are nearly unchecked, and the cold values can be much lower still, as Si₃N₄'s was at 100 K.", "at_300_k_w_per_m_k": 1.1, "along_x_y_and_z_at_300_k_w_per_m_k": [1.15, 1.01, 1.13], "by_temperature_w_per_m_k": {"100 K": 0.44, "150 K": 0.676, "200 K": 0.858, "250 K": 0.995, "300 K": 1.1, "400 K": 1.23, "500 K": 1.3, "600 K": 1.35}}, "dielectric_response": {"method": "Perturbation theory in r²SCAN+rVV10 by our DFT code, on a shifted 2×2×2 mesh, with the ions' part from the harmonic modes at Γ. One soft mode can dominate that part in a cell.", "known_error": "These weren't themselves checked against measurements. In 356 oxide cells both constants were a median 2% above those of a method in VASP, whose static constant erred by about 25% against measured oxides. That one was 1.6 to 1.8 times too high for five of nine films with much La or Zr, and only 0.4 to 0.6 of the four highest measured constants, those of Nb₂O₅, SrTa₂O₆, LaLuO₃ and a bismuth borate.", "electronic_dielectric_constant": 3.61, "static_dielectric_constant": 13.5, "mean_born_charges_e": {"Al": 2.94, "Hf": 4.75, "O": -2.15, "Zr": 4.83}}, "run_times": ["r²SCAN+rVV10 relaxation, perturbation theory with a field and Allen–Feldman sums in our DFT code (102 atoms): 531 s on 16 vCPUs (AMD EPYC)."]}